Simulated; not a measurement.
{"formula": "K2TaSbO6", "space_group": "Fm-3m", "property": "effective masses", "method": {"name": "r²SCAN without spin–orbit coupling or phonons, as the bare bands' conductivity masses, averaged over each edge's carriers at 300 K", "program": "The DFT code and BoltzTraP2 26.3.1", "known_error": "In our tests against HSE06 with spin–orbit coupling, r²SCAN's mean masses were 8% off for the electrons of 12 semiconductors and 13% off for the holes of nine, which were mostly too light."}, "notes": ["The distance to the next band is the least at one k-point, among the states within 0.1 eV of the edge.", "The remaining notes are on the crystal's structure and ground state.", "In a wide-gap oxide of Ti, V, Nb, Ta, Mo or W, the gap in r²SCAN is typically 0 to 15% below the measured edge of absorption, by our tests."], "values": {"electron_mass_mₑ": 0.37, "electron_density_of_states_mass_mₑ": 0.76, "effective_density_of_conduction_states_at_300_K_per_cm3": 1.6e+19, "conduction_bottom_at": "X", "distance_to_the_next_conduction_band_eV": 1.08, "hole_mass_mₑ": 1.9, "hole_density_of_states_mass_mₑ": 7.3, "effective_density_of_valence_states_at_300_K_per_cm3": 4.9e+20, "valence_top_at": "Γ", "distance_to_the_next_valence_band_eV": 0.0}, "structure": {"cell": {"a": 7.947}, "sites": [["K", "8c", 0.25, 0.25, 0.25], ["Ta", "4a", 0, 0, 0], ["Sb", "4b", 0.5, 0.5, 0.5], ["O", "24e", 0.2499, 0, 0]], "relaxed_in": "r²SCAN", "starting_structure": "a calculated one from the Alexandria database"}, "ground_state": {"method": "r²SCAN", "program": "dft", "energy_above_hull_meV_per_atom": 13, "magnetic_order": "none"}, "notes_on_the_results": {"notes": ["Three bands meet at the valence top, to within 5 meV."]}, "run_times": {"this_property": ["r²SCAN single point with band energies, 3 runs (10 atoms, 4×4×4 k-mesh): from 9 s (bands at 22 k-points) to 19 s (bands at 129 k-points) on 4 vCPUs (Intel Xeon), summing to 45 s.", "r²SCAN single point with band energies, 3 runs (10 atoms, 4×4×4 k-mesh): from 4 s (bands at 209 k-points) to 15 s (bands at 320 k-points) on 16 vCPUs, summing to 30 s.", "BoltzTraP2, band interpolation and Boltzmann transport (10 atoms, 4 bands, 365 irreducible k-points): 15 s on 4 vCPUs (AMD EPYC).", "Together these used 12 vCPU-minutes."]}}